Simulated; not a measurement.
{"formula": "LiGaSiO4", "space_group": "Pna2_1", "property": "surface energy and band edges", "of": {"face": "(1 1 0)", "termination": "Li, with O at 0.24 Å and LiO at 1.65 Å beneath it as cut"}, "method": {"name": "r²SCAN on a slab, with HSE06 for the band edges that are marked so", "program": "dft", "known_error": "In our tests on ten faces, ionisation energies were on average 0.4 eV off in HSE06 and 0.8 in r²SCAN, and up to 1.1 and 1.7 too low (MgO), and seven faces' affinities 0.3 and 0.4 eV off on average, and up to 0.9 and 1.2; the surface energy is untested."}, "notes": ["The cut parts groups that share a corner in the crystal, and leaves the bridging O on only one of them. Such a face may bond again in a way that wasn't found, and lie much lower.", "The band edges are the crystal's own, and leave out the face's states in the gap.", "The cut isn't flat, but goes round some atoms.", "The cut breaks 10.0 Li–O (1.99 to 2.04 Å) and 3.3 Ga–O (1.85 Å) bonds per nm², for the two new faces together.", "The slab is bare and stoichiometric. A learned potential (PET-OMat) chose its cut and starting positions, from which r²SCAN relaxed it, with its middle held. A reconstruction may have been missed.", "The remaining notes are on the crystal's structure and ground state.", "The gap in r²SCAN is typically 20 to 30% too narrow, by our tests."], "structure": {"cell": {"a": 10.106, "b": 6.632, "c": 4.965}, "sites": [["Li", "4a", 0.1486, 0.0096, 0], ["Ga", "4a", 0.1702, 0.5103, 0.0036], ["Si", "4a", 0.0925, 0.2701, 0.5047], ["O", "4a", 0.0651, 0.7333, 0.9389], ["O", "4a", 0.1194, 0.2796, 0.8285], ["O", "4a", 0.1592, 0.0627, 0.3914], ["O", "4a", 0.1682, 0.4613, 0.3678]], "relaxed_in": "r²SCAN", "starting_structure": "a calculated one from the Materials Cloud three-dimensional crystals database, as copied in the data set Massive Atomic Diversity", "slab": {"atoms": 84, "thickness_A": 16.6, "surface_cell": {"a": 4.96, "b": 12.09, "gamma": 90.0}}}, "values": {"surface_energy_J_per_m2": 1.01, "ionisation_energy_eV": 7.8, "electron_affinity_eV": 2.79, "ionisation_energy_hse06_eV": 8.69, "electron_affinity_hse06_eV": 2.46, "gap_at_face_eV": 2.92, "filled_surface_states_above_valence_top_eV": 1.76, "empty_surface_states_below_conduction_bottom_eV": 0.33, "tensile_surface_stress_averaged_over_directions_N_per_m": -0.3, "outer_atoms_move_out_from_slab_middle_A": {"Li": -0.06}}, "ground_state": {"method": "r²SCAN", "program": "dft", "energy_above_hull_meV_per_atom": 25, "magnetic_order": "none"}, "notes_on_the_results": {"notes": ["The remaining notes are on the crystal's structure and ground state.", "The crystal lies 25 meV per atom above another structure of this formula, a measured one (COD 8104244) in space group R3."]}, "run_times": {"this_property": ["The learned potential PET-OMat, first guess at the structure, which DFT may not use (28 atoms): 13 s on 4 vCPUs (AMD EPYC).", "The learned potential PET-OMat, screening and relaxations of candidate slabs, 4 runs: from 4.4 min (at most 128 atoms, 1 face) to 12 min (at most 128 atoms, 12 faces) on 16 vCPUs (AMD EPYC), summing to 27 min.", "r²SCAN relaxation in a fixed cell, 6 runs (cell with vacuum): from 23 s (56 atoms, 8 k-points, 5 steps) to 3.6 min (140 atoms, 4 k-points, 7 steps) on 16 vCPUs (Intel Xeon), summing to 7.1 min.", "r²SCAN single point, 8 runs (cell with vacuum): from 15 s (56 atoms, 6 k-points) to 92 s (140 atoms, 10 k-points) on 16 vCPUs (Intel Xeon), summing to 6.0 min.", "r²SCAN single point, 4 runs: from 28 s (28 atoms, 40 k-points) to 36 s (28 atoms, 60 k-points) on 4 vCPUs (Intel Xeon), summing to 2.2 min.", "r²SCAN single point with band energies, 3 runs (10 k-points, cell with vacuum): from 95 s (84 atoms, bands at 18 k-points) to 3.9 min (140 atoms, bands at 18 k-points) on 16 vCPUs (Intel Xeon), summing to 7.7 min.", "r²SCAN single point with band energies, 2 runs (28 atoms, bands at 1 k-point): 16 s (16 k-points) and 22 s (30 k-points) on 4 vCPUs (Intel Xeon).", "HSE06 single point with band energies (28 atoms, 16 k-points, bands at 1 k-point): 24 s on 16 vCPUs (Intel Xeon).", "HSE06 single point, 3 runs (cell with vacuum): from 59 s (56 atoms, 3 k-points) to 2.2 min (84 atoms, 3 k-points) on 16 vCPUs (Intel Xeon), summing to 4.9 min.", "Together these used 14 vCPU-hours.", "These runs were for 3 cuts of its faces together."]}}